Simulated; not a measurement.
{"formula": "Mn4PdS8", "space_group": "C2/m", "property": "band gap", "method": {"name": "HSE06, without phonons or spin–orbit coupling", "program": "dft", "known_error": "In our tests HSE06 left no gap in two magnets that are measured to have one of about 1 eV or more."}, "notes": ["The calculation keeps the crystal's symmetry, so it could miss a gap that needs orbitals or charges to order, or atoms to pair.", "The remaining notes are on the crystal's structure and ground state.", "Without a U, r²SCAN can turn an insulating sulfide or selenide with moments into a metal, as r²SCAN did GaV₄S₈ in our tests, though most such metals had no gap in HSE06 either.", "r²SCAN can give a metal moments that are too large, or that the real one lacks, and can choose the wrong order."], "caution": "The crystal's structure or ground state is in some doubt; see the notes after the results.", "structure": {"cell": {"a": 11.905, "b": 6.811, "c": 8.158, "beta": 135.38}, "sites": [["Mn", "4g", 0, 0.2703, 0], ["Mn", "4i", 0.2663, 0, 0.0207], ["Pd", "2c", 0, 0, 0.5], ["S", "4i", 0.0127, 0, 0.2018], ["S", "4i", 0.4619, 0, 0.7503], ["S", "8j", 0.2153, 0.2436, 0.7635]], "relaxed_in": "r²SCAN", "starting_structure": "a calculated one from the Alexandria database"}, "values": {"band_gap_eV": 0.0}, "ground_state": {"method": "r²SCAN", "program": "dft", "energy_above_hull_meV_per_atom": 39, "band_gap_eV": 0.0, "magnetic_order": "antiferromagnetic"}, "notes_on_the_results": {"notes": ["The remaining notes are on the crystal's structure and ground state.", "In its magnetic order, a distortion strains the crystal by up to 0.4% and shifts atoms by up to 0.02 Å, which is averaged out in the structure that is given."]}, "run_times": {"this_property": ["HSE06 single point with band energies, 2 runs (26 atoms, 32 k-points, bands at 9 k-points, spin-polarised): 23 to 29 min each on 32 vCPUs.", "PBEsol+U single point, 6 runs (26 atoms, 8 k-points, spin-polarised): 11 to 34 s each on 4 vCPUs, summing to 2.3 min.", "PBEsol+U search for the lowest filling of the orbitals (26 atoms, 8 k-points, spin-polarised, light settings): 26 s on 4 vCPUs (Intel Xeon 6975P-C).", "Together these used 28 vCPU-hours."]}}